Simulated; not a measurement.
{"formula": "SmCoH6", "space_group": "R-3m", "property": "orbital make-up of the electronic states", "method": {"name": "r²SCAN, with Löwdin's projections of the states", "program": "our DFT code", "known_error": "In our tests on 61 crystals, our DFT code and VASP agreed within 0.05 eV on a centre and 1 point on a share nine times in ten, but another choice of orbitals often changes a share by 10 to 60% of itself, and typically moves a centre by 0.1 eV, or by 0.3 for an early metal's d and 0.7 for a metal's p."}, "notes": ["Our DFT code projects the states on free atoms' orbitals, made orthogonal by Löwdin's method, and our own script averages over energy, so counts and shares are approximate.", "A shell's centre is the mean energy of the middle 80% of its filled states, over all its element's atoms, and its marks are the means around their 10% and 90% points. Its count includes its share of the bonds, so a formally empty shell has one too.", "Energies are from the valence-band top, and states are counted down to −12 eV, or −17 for Sm 5d. A shell may have gaps between its marks, so its centre is a mean and needn't be a level. Weight in a distant band can pull a mark far out, and the centre too.", "The shares of the highest filled and the lowest empty state are means over any states that are degenerate with them. Those within 0.3 eV can differ, since a flatter band nearby can outweigh that state.", "The rest of the states lies in shells that aren't named, such as most elements' outer s, or in no orbital, as between the atoms. Most metals' empty p shells aren't projected on, so their neighbours' counts and shares take in part of that weight.", "The d shell of Sm is wide enough to take in part of the neighbours' states, so its weight in the filled states can be too high.", "The remaining notes are on the crystal's structure and ground state.", "Sm is calculated as trivalent, with its 4f electrons held in the core, so their moment and levels are left out. Its PAW file is pslibrary's, regenerated with an added f projector that was set by agreement with VASP.", "Sm's empty 4f level may really lie below the conduction band, and narrow the gap.", "The gap in r²SCAN is usually too narrow, unless a real 4f level lies inside it."], "values": {"filled_shells": {"Sm 5d": {"electrons_per_atom": 1.8, "centre_eV": -2.91, "lower_mark_eV": -5.3, "upper_mark_eV": -0.9}, "Co 3d": {"electrons_per_atom": 7.9, "centre_eV": -0.91, "lower_mark_eV": -3.6, "upper_mark_eV": -0.1}, "H 1s": {"electrons_per_atom": 1.2, "centre_eV": -3.17, "lower_mark_eV": -6.1, "upper_mark_eV": -1.1}}, "shares_within_0.3_eV_of_the_valence_band_top_percent": {"Co 3d": 90, "H 1s": 8, "Sm 5d": 1, "the rest": 2}, "shares_within_0.3_eV_of_the_conduction_band_bottom_percent": {"Co 3d": 55, "Sm 5d": 34, "H 1s": 10, "the rest": 1}, "shares_of_the_highest_filled_state_percent": {"H 1s": 96, "the rest": 4}, "shares_of_the_lowest_empty_state_percent": {"Co 3d": 61, "Sm 5d": 33, "H 1s": 6}}, "structure": {"cell": {"a": 4.376, "c": 11.156}, "sites": [["Sm", "3a", 0, 0, 0], ["Co", "3b", 0, 0, 0.5], ["H", "18h", 0.1671, 0.8329, 0.2407]], "relaxed_in": "r²SCAN", "starting_structure": "a calculated one from the Alexandria database"}, "ground_state": {"method": "r²SCAN", "program": "our DFT code", "energy_above_hull_meV_per_atom": 0, "magnetic_order_without_4f_moments": "none"}, "run_times": {"this_property": ["Our DFT code, r²SCAN single point with density of states (8 atoms, 7×7×7 k-mesh, 16×16×16 k-mesh for the density of states): 8 s on 16 vCPUs (Intel Xeon)."]}}